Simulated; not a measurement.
{"formula": "Cu2AuZn8", "space_group": "Imm2", "property": "relaxed structure and formation energy", "method": {"name": "r²SCAN", "program": "dft", "known_error": "On alloys and other crystals with few anions or none in our tests, it missed measured formation enthalpies by 0.05 eV per atom and volumes by 1.5% on average. Its competing phases and elements may have used any of our builds. Put on one zero, their energies agreed within 0.13 meV per atom in nine of ten, but about one magnetic run in fifty ended in another state."}, "notes": ["A learned potential took the relaxation's first steps, and DFT finished it. No distortion of lower symmetry was looked for, except any that an order of spins or orbitals brings, so the crystal may be unstable against one.", "The values with spin–orbit coupling rest on a further run, with no atom moved. All the others leave it out.", "The hull is built from a list of measured and predicted phases of these elements, in the same method. Most of those were relaxed by a learned potential and then loosely by DFT, which in a few left the potential's cell as it was.", "In our tests the cohesive energies of 22 transition metals missed by 0.4 eV per atom on average, and a compound carries its elements' errors in proportion.", "The states at the Fermi level are averaged over about 0.1 eV.", "A label such as Zn1 counts that element's sites, in the structure's order.", "The formation energy is relative to fcc Cu, fcc Au and hcp Zn.", "Our list of phases has no other structure of this formula, so none was compared."], "values": {"formation_energy_eV_per_atom": -0.077, "energy_above_hull_meV_per_atom": 53, "cohesive_energy_eV_per_atom": 2.17, "band_gap_eV": 0.0, "states_at_fermi_level_per_eV_per_atom": 0.22, "unenhanced_sommerfeld_coefficient_mJ_per_K2_per_mol_of_atoms": 0.53, "density_g_per_cm3": 9.06, "volume_Å3_per_atom": 14.12, "magnetic_order": "none", "formation_energy_with_spin_orbit_eV_per_atom": -0.082, "band_gap_with_spin_orbit_eV": 0.0, "states_at_fermi_level_with_spin_orbit_per_eV_per_atom": 0.22, "dimensions_of_bonding": 3, "is_polar": true, "nearest_neighbours_Å": {"Cu–Zn": 2.44, "Zn–Zn": 2.55, "Au–Zn": 2.66}, "neighbours": {"Cu": "10 Zn at 2.44 to 2.75 Å", "Au": "11 Zn at 2.66 to 2.78 Å", "Zn1": "6 Zn (2 at 2.63 and 4 at 2.68 Å), 1 Au at 2.68 Å and 4 Cu at 2.75 Å", "Zn2": "2 Cu at 2.44 Å, 8 Zn (2 at 2.59, 2 at 2.68 and 4 at 2.89 Å) and 2 Au at 2.76 Å [cuboctahedron]", "Zn3": "9 Zn at 2.62 to 2.95 Å, 3 Cu (2 at 2.64 and 1 at 2.65 Å) and 1 Au at 2.72 Å", "Zn4": "3 Cu (2 at 2.48 and 1 at 2.62 Å), 7 Zn at 2.55 to 2.95 Å and 1 Au at 2.78 Å", "Zn5": "7 Zn at 2.55 to 2.85 Å, 2 Au at 2.66 Å and 1 Cu at 2.67 Å"}, "shortest_distances_of_other_pairs_Å": {"Cu–Cu": 3.67, "Cu–Au": 3.92}, "lowest_mixture_of_other_formulas": [{"formula": "Cu17Zn35", "space_group": "P1", "share_of_atoms": 0.506, "formation_energy_eV_per_atom": -0.115, "structure_is_from": "the Materials Project"}, {"formula": "AuZn3", "space_group": "Pm-3n", "share_of_atoms": 0.364, "formation_energy_eV_per_atom": -0.18, "structure_is_from": "the Materials Project"}, {"formula": "CuZn7", "space_group": "P-6m2", "share_of_atoms": 0.13, "formation_energy_eV_per_atom": -0.048, "structure_is_from": "Alexandria"}], "energy_above_that_mixture_meV_per_atom": 53}, "structure": {"cell": {"a": 4.107, "b": 12.103, "c": 6.25}, "sites": [["Cu", "4d", 0, 0.3485, 0], ["Au", "2a", 0, 0, 0.0543], ["Zn", "2a", 0, 0, 0.4833], ["Zn", "2b", 0, 0.5, 0.2585], ["Zn", "4d", 0, 0.1674, 0.763], ["Zn", "4d", 0, 0.1934, 0.2929], ["Zn", "4d", 0, 0.3609, 0.5742]], "relaxed_in": "r²SCAN", "before_relaxation": {"source": "a calculated one from the Alexandria database", "space_group": "Imm2", "cell": {"a": 4.22, "b": 12.161, "c": 6.364}, "sites": [["Cu", "4d", 0, 0.3496, 0], ["Au", "2a", 0, 0, 0.0567], ["Zn", "2a", 0, 0, 0.4843], ["Zn", "2b", 0, 0.5, 0.2627], ["Zn", "4d", 0, 0.1667, 0.7646], ["Zn", "4d", 0, 0.1961, 0.2972], ["Zn", "4d", 0, 0.3641, 0.5848]]}}, "notes_on_the_results": {"notes": ["No lower state came from starting with parallel spins."]}, "run_times": {"relaxation_and_ground_state": ["The learned potential PET-MAD, first guess at the structure, which DFT may not use (11 atoms): 14 s on 4 vCPUs (AMD EPYC).", "r²SCAN single point, 5 runs (11 atoms): from 27 s (192 k-points, light settings) to 75 s (576 k-points) on 4 vCPUs (Intel Xeon), summing to 4.1 min.", "r²SCAN relaxation, 2 runs (11 atoms): 28 s (576 k-points, 4 steps) and 33 s (240 k-points, 5 steps) on 16 vCPUs (Intel Xeon).", "r²SCAN single point with band energies (11 atoms, 320 k-points, bands at 249 k-points): 31 s on 16 vCPUs (Intel Xeon).", "r²SCAN single point with density of states (11 atoms, 135 k-points, 1,080-point k-mesh for the density of states): 30 s on 16 vCPUs (Intel Xeon).", "r²SCAN+SOC single point with density of states (11 atoms, 135 k-points, 1,080-point k-mesh for the density of states): 76 s on 16 vCPUs (Intel Xeon).", "Together these used 70 vCPU-minutes."]}}